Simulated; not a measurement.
{"formula": "AgSnVO5", "space_group": "C2/c", "property": "infrared spectrum", "method": {"name": "r²SCAN, from the harmonic vibrations at Γ and the Born charges", "program": "dft", "known_error": "In our tests of r²SCAN on 200 measured infrared and Raman lines of 41 crystals, half of the frequencies were within 1.6% and nine in ten within 7%, soft ones worst, but no intensity was compared with a measurement."}, "notes": ["By symmetry, the optical modes are 9Ag + 12Bg, seen in Raman spectra alone; and 11Au + 13Bu, seen in infrared spectra alone.", "Only a few kinds of bond are examined in naming a mode's motion, so it may also stretch others.", "The lines are at their harmonic, transverse frequencies, and a negative one is imaginary. Stability away from Γ wasn't calculated. Intensities are areas, averaged over directions and for a mole of the formula as it's written. A relative one has the largest as 100, and is null where symmetry forbids the line. Brackets give the direction of the field that is absorbed. Only the main shares of the kinetic energy are given.", "The values leave out spin–orbit coupling.", "The remaining notes are on the crystal's structure and ground state.", "r²SCAN puts Cu's and Ag's filled d levels too high, so such a compound's gap is typically 0.8 to 1.5 eV too narrow, and can close."], "caution": "Some of these results are doubtful; see the notes after them.", "structure": {"cell": {"a": 7.106, "b": 9.016, "c": 7.356, "beta": 113.69}, "sites": [["Ag", "4e", 0, 0.3307, 0.25], ["Sn", "4a", 0, 0, 0], ["V", "4e", 0, 0.6734, 0.25], ["O", "4e", 0, 0.0801, 0.25], ["O", "8f", 0.0937, 0.2123, 0.6206], ["O", "8f", 0.1925, 0.4366, 0.9112]], "relaxed_in": "r²SCAN", "starting_structure": "a calculated one from the Alexandria database"}, "values": {"infrared_active_lines": 24, "strongest_line_cm-1": null, "as_calculated_for_the_unstable_structure": {"strongest_line_cm-1": 799, "its_intensity_km_per_mol": 1741, "total_intensity_km_per_mol": 6865, "highest_polar_longitudinal_frequency_cm-1": 915, "lines": [{"frequency_cm-1": -40, "symmetry": "Bg", "relative_intensity": null, "raman_active": true, "kinetic_energy": "O 72%"}, {"frequency_cm-1": 46, "symmetry": "Bu (⊥ b)", "relative_intensity": 0, "raman_active": false, "kinetic_energy": "Ag 61%, Sn 18%"}, {"frequency_cm-1": 48, "symmetry": "Bg", "relative_intensity": null, "raman_active": true, "kinetic_energy": "Ag 99%"}, {"frequency_cm-1": 62, "symmetry": "Bu (⊥ b)", "relative_intensity": 1, "raman_active": false, "kinetic_energy": "Ag 69%"}, {"frequency_cm-1": 65, "symmetry": "Bg", "relative_intensity": null, "raman_active": true, "kinetic_energy": "Ag 86%"}, {"frequency_cm-1": 94, "symmetry": "Bu (⊥ b)", "relative_intensity": 0, "raman_active": false, "kinetic_energy": "O 62%, Sn 29%", "motion": "turns VO₄ groups"}, {"frequency_cm-1": 104, "symmetry": "Ag", "relative_intensity": null, "raman_active": true, "kinetic_energy": "Ag 72%, O 22%"}, {"frequency_cm-1": 106, "symmetry": "Au (∥ b)", "relative_intensity": 0, "raman_active": false, "kinetic_energy": "Sn 43%, O 35%, Ag 16%"}, {"frequency_cm-1": 111, "symmetry": "Bg", "relative_intensity": null, "raman_active": true, "kinetic_energy": "O 83%, V 17%"}, {"frequency_cm-1": 146, "symmetry": "Au (∥ b)", "relative_intensity": 0, "raman_active": false, "kinetic_energy": "Ag 45%, Sn 29%, O 23%"}, {"frequency_cm-1": 158, "symmetry": "Ag", "relative_intensity": null, "raman_active": true, "kinetic_energy": "O 55%, Ag 25%, V 20%"}, {"frequency_cm-1": 164, "symmetry": "Bu (⊥ b)", "relative_intensity": 9, "raman_active": false, "kinetic_energy": "O 46%, Sn 39%"}, {"frequency_cm-1": 173, "symmetry": "Bu (⊥ b)", "relative_intensity": 1, "raman_active": false, "kinetic_energy": "Sn 51%, O 39%"}, {"frequency_cm-1": 196, "symmetry": "Bg", "relative_intensity": null, "raman_active": true, "kinetic_energy": "O 62%, V 38%"}, {"frequency_cm-1": 213, "symmetry": "Bu (⊥ b)", "relative_intensity": 20, "raman_active": false, "kinetic_energy": "O 79%, Sn 20%"}, {"frequency_cm-1": 214, "symmetry": "Au (∥ b)", "relative_intensity": 15, "raman_active": false, "kinetic_energy": "O 51%, Sn 42%"}, {"frequency_cm-1": 215, "symmetry": "Bu (⊥ b)", "relative_intensity": 5, "raman_active": false, "kinetic_energy": "O 56%, V 25%, Sn 19%"}, {"frequency_cm-1": 233, "symmetry": "Bg", "relative_intensity": null, "raman_active": true, "kinetic_energy": "O 77%, V 23%", "motion": "shifts VO₄ groups"}, {"frequency_cm-1": 240, "symmetry": "Ag", "relative_intensity": null, "raman_active": true, "kinetic_energy": "O 77%, V 22%", "motion": "turns VO₄ groups"}, {"frequency_cm-1": 248, "symmetry": "Au (∥ b)", "relative_intensity": 6, "raman_active": false, "kinetic_energy": "Sn 55%, O 35%"}, {"frequency_cm-1": 270, "symmetry": "Au (∥ b)", "relative_intensity": 0, "raman_active": false, "kinetic_energy": "Sn 47%, O 40%"}, {"frequency_cm-1": 275, "symmetry": "Bg", "relative_intensity": null, "raman_active": true, "kinetic_energy": "O 89%"}, {"frequency_cm-1": 280, "symmetry": "Bu (⊥ b)", "relative_intensity": 11, "raman_active": false, "kinetic_energy": "O 77%, Sn 18%"}, {"frequency_cm-1": 316, "symmetry": "Ag", "relative_intensity": null, "raman_active": true, "kinetic_energy": "O 100%", "motion": "bends VO₄ groups"}, {"frequency_cm-1": 341, "symmetry": "Au (∥ b)", "relative_intensity": 5, "raman_active": false, "kinetic_energy": "O 87%", "motion": "bends VO₄ groups"}, {"frequency_cm-1": 373, "symmetry": "Ag", "relative_intensity": null, "raman_active": true, "kinetic_energy": "O 97%", "motion": "bends VO₄ groups"}, {"frequency_cm-1": 378, "symmetry": "Bg", "relative_intensity": null, "raman_active": true, "kinetic_energy": "O 82%, V 18%", "motion": "bends VO₄ groups"}, {"frequency_cm-1": 383, "symmetry": "Bu (⊥ b)", "relative_intensity": 4, "raman_active": false, "kinetic_energy": "O 65%, V 27%", "motion": "bends VO₄ groups"}, {"frequency_cm-1": 388, "symmetry": "Au (∥ b)", "relative_intensity": 1, "raman_active": false, "kinetic_energy": "O 79%", "motion": "bends VO₄ groups"}, {"frequency_cm-1": 395, "symmetry": "Ag", "relative_intensity": null, "raman_active": true, "kinetic_energy": "O 86%", "motion": "bends VO₄ groups"}, {"frequency_cm-1": 402, "symmetry": "Bg", "relative_intensity": null, "raman_active": true, "kinetic_energy": "O 90%", "motion": "bends VO₄ groups"}, {"frequency_cm-1": 413, "symmetry": "Au (∥ b)", "relative_intensity": 11, "raman_active": false, "kinetic_energy": "O 80%, Sn 15%", "motion": "bends VO₄ groups"}, {"frequency_cm-1": 413, "symmetry": "Bu (⊥ b)", "relative_intensity": 2, "raman_active": false, "kinetic_energy": "O 76%", "motion": "bends VO₄ groups"}, {"frequency_cm-1": 468, "symmetry": "Ag", "relative_intensity": null, "raman_active": true, "kinetic_energy": "O 97%"}, {"frequency_cm-1": 476, "symmetry": "Au (∥ b)", "relative_intensity": 13, "raman_active": false, "kinetic_energy": "O 81%"}, {"frequency_cm-1": 658, "symmetry": "Bg", "relative_intensity": null, "raman_active": true, "kinetic_energy": "O 85%", "motion": "stretches Sn–O"}, {"frequency_cm-1": 742, "symmetry": "Bu (⊥ b)", "relative_intensity": 78, "raman_active": false, "kinetic_energy": "O 83%", "motion": "stretches Sn–O"}, {"frequency_cm-1": 760, "symmetry": "Ag", "relative_intensity": null, "raman_active": true, "kinetic_energy": "O 66%, V 34%", "motion": "stretches V–O antisymmetrically"}, {"frequency_cm-1": 762, "symmetry": "Bg", "relative_intensity": null, "raman_active": true, "kinetic_energy": "O 66%, V 34%", "motion": "stretches V–O antisymmetrically"}, {"frequency_cm-1": 791, "symmetry": "Bu (⊥ b)", "relative_intensity": 31, "raman_active": false, "kinetic_energy": "O 75%, V 23%", "motion": "stretches V–O antisymmetrically"}, {"frequency_cm-1": 799, "symmetry": "Au (∥ b)", "relative_intensity": 100, "raman_active": false, "kinetic_energy": "O 67%, V 33%", "motion": "stretches V–O antisymmetrically"}, {"frequency_cm-1": 801, "symmetry": "Bu (⊥ b)", "relative_intensity": 80, "raman_active": false, "kinetic_energy": "O 71%, V 29%", "motion": "stretches V–O antisymmetrically"}, {"frequency_cm-1": 876, "symmetry": "Au (∥ b)", "relative_intensity": 0, "raman_active": false, "kinetic_energy": "O 99%", "motion": "stretches V–O symmetrically"}, {"frequency_cm-1": 884, "symmetry": "Ag", "relative_intensity": null, "raman_active": true, "kinetic_energy": "O 100%", "motion": "stretches V–O symmetrically"}, {"frequency_cm-1": 893, "symmetry": "Bg", "relative_intensity": null, "raman_active": true, "kinetic_energy": "O 81%, V 19%", "motion": "stretches V–O antisymmetrically"}]}}, "ground_state": {"method": "r²SCAN", "program": "dft", "energy_above_hull_meV_per_atom": 33, "magnetic_order": "none"}, "notes_on_the_results": {"notes": ["No line or strength counts as a value, since the structure is unstable.", "The Born charges, as means over directions and each element's atoms, are 1.27 for Ag, 4.90 for Sn, 3.92 for V and −2.02 for O. A line's dipole needn't follow from the mean Born charges, since their principal values run from 3.71 to 5.88 for Sn and from −4.16 to −0.87 for O.", "An imaginary frequency means that in r²SCAN the crystal would distort along that vibration. Moving the atoms along the vibration at 40i cm⁻¹ would lower the space group to P-1."]}, "run_times": {"this_property": ["r²SCAN DFPT Γ-point phonons, permittivity and Born charges with their ground state (16 atoms, 84 k-points, further k-points of its own for the field's response): 1.9 min on 16 vCPUs (Intel Xeon)."]}}